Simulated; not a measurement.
{"formula": "TmPt2", "space_group": "Fd-3m", "property": "relaxed structure and ground state", "method": {"name": "vdW-DF-cx", "program": "VASP 6.6.1", "in_general": "The crystal is relaxed with density functional theory in VASP, a plane-wave PAW code, using vdW-DF-cx, a nonlocal van der Waals functional, with spin. DFT starts from a learned potential's guess (PET-MAD or PET-OMat) where that lies near the starting structure, and from the starting structure too where the guess goes far. A few collinear magnetic orders are tried wherever a moment survives, and the relaxation keeps the starting symmetry unless such an order lowers it. All this is at 0 K, for perfectly ordered crystals, without zero-point energy, spin–orbit coupling or a Hubbard U. VASP gives the energies, forces and stresses, and our own optimiser moves the atoms and the cell, with the stress corrected for the finite cutoff.", "caveats": ["Holding 4f in the core can leave false steps in formation energy against La and Lu, which keep it in the valence. We haven't measured them in vdW-DF-cx. A frozen 4f shell overstates the lanthanides' contraction. In our r²SCAN tests against measured cells, insulators' volumes were typically 2% too large with Pr or Nd and 1 to 2% too small with Dy to Tm, against 0.5% too large with Y, La or Lu.", "Our PAW files hold the 4f electrons of Tm in the core, as those of a trivalent ion, so its 4f moments and levels are left out unless a method treats that shell by name."]}, "notes": ["Tm is calculated as trivalent, with its 4f electrons held in the core, so their moment and levels are left out.", "Holding 4f in the core can leave false steps in formation energy against La and Lu, which keep it in the valence. We haven't measured them in vdW-DF-cx. A frozen 4f shell overstates the lanthanides' contraction. In our r²SCAN tests against measured cells, insulators' volumes were typically 2% too large with Pr or Nd and 1 to 2% too small with Dy to Tm, against 0.5% too large with Y, La or Lu."], "structure": {"origin_choice": 2, "cell": {"a": 7.557}, "sites": [["Tm", "8a", 0.125, 0.125, 0.125], ["Pt", "16d", 0.5, 0.5, 0.5]], "relaxed_in": "vdW-DF-cx", "starting_structure": "a measured one from the Crystallography Open Database", "before_relaxation": {"space_group": "Fd-3m", "origin_choice": 2, "cell": {"a": 7.556}, "sites": [["Tm", "8a", 0.125, 0.125, 0.125], ["Pt", "16d", 0.5, 0.5, 0.5]]}}, "values": {"volume_Å3_per_atom": 17.98, "density_g_per_cm3": 17.21, "formation_energy_eV_per_atom": -1.121, "band_gap_eV": 0.0, "magnetic_order_without_4f_moments": "none"}, "measured": ["Measured at an unlisted temperature: a = 7.556 Å (Moriarty et al., Acta Crystallographica 21, 840, 1966; COD 2310232). The relaxed volume is the same."], "notes_on_the_results": {"notes": ["Relaxed TmPt₂: space group Fd-3m, 6 atoms in the primitive cell, 17.98 Å³ per atom, 17.21 g/cm³", "Neighbours: Tm has 12 Pt at 3.13 Å and 4 Tm at 3.27 Å. Pt has 6 Pt at 2.67 Å and 6 Tm at 3.13 Å [icosahedron].", "Formation energy: −1.121 eV per atom, from hcp Tm (space group P6_3/mmc) and fcc Pt (space group Fm-3m).", "Magnetism: no moments. No lower state came from starting with parallel spins. Tm's 4f moment is left out, since its 4f electrons are held in the core.", "Band gap (vdW-DF-cx): none, so it is a metal. The density of states at the Fermi level, averaged over about 0.1 eV, is 0.60 per eV per atom."]}, "run_times": {"this_calculation": ["VASP, vdW-DF-cx single point, 4 runs (6 atoms): from 31 s (4×4×4 k-mesh, spin-polarised, light settings) to 60 s (6×6×6 k-mesh, spin-polarised, light settings) on 16 vCPUs (AMD EPYC), summing to 2.9 min.", "The learned potential PET-OMat, finite-difference Hessian to precondition DFT's relaxation (6 atoms): 10 s on 4 vCPUs (AMD EPYC).", "VASP, vdW-DF-cx relaxation (6 atoms, 6×6×6 k-mesh, 3 steps): 72 s on 16 vCPUs (Intel Xeon).", "VASP, vdW-DF-cx single point with band energies (6 atoms, 432 k-points, bands at 45 k-points): 57 s on 16 vCPUs (AMD EPYC).", "Together these used 81 vCPU-minutes."]}}